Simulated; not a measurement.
{"formula": "Rb2OsBr4F2", "space_group": "C2/m", "property": "Bader charges", "method": {"name": "r²SCAN+rVV10, with Bader's analysis of the density", "program": "our DFT code", "known_error": "In our tests on over 100 crystals, our DFT code's and VASP's mean charges of an element differed by 0.01 e in the median, and by about 0.3 e at most, in perchlorates, where our DFT code's match a calculation with all the electrons."}, "notes": ["A Bader charge is not an oxidation state: in a salt it's usually smaller, and in an alloy it also counts how the atoms share the space.", "Our own script averages the atoms' charges, and gives any maximum of the density on a bond between two like atoms of a non-metal or metalloid to those atoms.", "The values leave out spin–orbit coupling.", "The remaining notes are on the crystal's structure and ground state.", "Without a U, the gap in r²SCAN+rVV10 of a compound with moments on an open d shell can be several times too narrow.", "The magnetic orders were compared without spin–orbit coupling, which is strong on Os, and can change which is lowest.", "r²SCAN+rVV10 can choose the wrong magnetic order, or give one to a crystal that really has none."], "caution": "The crystal's structure or ground state is in some doubt; see the notes after the results.", "structure": {"cell": {"a": 11.827, "b": 7.356, "c": 7.308, "beta": 128.17}, "sites": [["Rb", "4i", 0.2507, 0, 0.6973], ["Os", "2a", 0, 0, 0], ["Br", "8j", 0.0339, 0.2404, 0.7947], ["F", "4i", 0.2015, 0, 0.2546]], "relaxed_in": "r²SCAN+rVV10", "starting_structure": "a calculated one from the Alexandria database"}, "values": {"mean_charges_e": {"Rb": 0.86, "Os": 1.59, "Br": -0.5, "F": -0.66}, "mean_basin_volumes_Å3": {"Rb": 27.3, "Os": 14.2, "Br": 36.0, "F": 17.4}}, "ground_state": {"method": "r²SCAN+rVV10", "program": "our DFT code", "energy_above_hull_meV_per_atom": 8, "magnetic_order": "antiferromagnetic"}, "notes_on_the_results": {"notes": ["The remaining notes are on the crystal's structure and ground state.", "By the formula's charges, its Os has four 5d electrons, and in an octahedron spin–orbit coupling usually leaves such an ion with no moment (J = 0). So the real crystal may well have no moments on Os, and no order of them. In our tests K₂OsBr₆ and Ba₂YIrO₆ kept their moments even with the coupling, though both are really non-magnetic (Warzanowski et al., doi:10.1103/PhysRevB.108.125120, 2023; and Hammerath et al., arXiv:1707.06027, 2017)."]}, "run_times": {"this_property": ["Our DFT code, r²SCAN+rVV10 single point with Bader charges (18 atoms, 72 k-points, spin-polarised): 45 s on 16 vCPUs (Intel Xeon)."]}}